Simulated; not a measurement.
{"formula": "NaBH4", "space_group": "P4_2/nmc", "property": "the elastic constants, and the bulk, shear and Young's moduli", "method": {"name": "small strains, starting from the crystal as relaxed in LDA", "program": "our DFT code", "run_in": "LDA", "as_run": ["Our DFT code strained the relaxed crystal, in LDA."], "by_quantity": ["elastic constant C₁₁, elastic constant C₁₂, elastic constant C₁₃, elastic constant C₃₃, elastic constant C₄₄, elastic constant C₆₆: LDA; in the model cell's axes, which needn't be the real crystal's"], "in_general": "The cell is strained slightly along each independent direction, its atoms are relaxed, and the elastic constants are read from the stresses, in the ground state's own method and magnetic order. The moduli are Hill's means for a dense polycrystal at 0 K. They say how a perfect crystal gives at first, and nothing of when it yields or breaks. Our DFT code, VASP or ABINIT gives the forces and stresses, and our own scripts fit the constants to them. Outside our DFT code they also relax the atoms, and they correct VASP's stress for its cutoff.", "caveats": ["At room temperature it is cubic, with its BH₄ ions oriented at random. This is the ordered tetragonal form that it takes when cold."]}, "notes": ["Our DFT code strained the relaxed crystal, in LDA."], "structure": {"origin_choice": 2, "cell": {"a": 4.161, "c": 5.665}, "sites": [["Na", "2a", 0.75, 0.25, 0.75], ["B", "2b", 0.75, 0.25, 0.25], ["H", "8g", 0.25, 0.5086, 0.6262]], "relaxed_in": "LDA", "starting_structure": "a calculated one from the Materials Project"}, "values": {"bulk_modulus_in_GPa": 27, "shear_modulus_in_GPa": 14, "Young's_modulus_in_GPa": 36}, "notes_on_the_results": {"notes": ["Elastic constants in GPa (atoms relaxed under strains of about 1%, x along a and y in the plane of a and b): C₁₁ = 53.5, C₁₂ = 12.0, C₁₃ = 13.7, C₃₃ = 57.6, C₄₄ = 10.4, C₆₆ = 12.4.", "A polycrystal, by Hill's mean: bulk modulus 27.0 GPa, shear modulus 14.3 GPa, Young's modulus 36.4 GPa, Poisson's ratio 0.28."]}, "run_times": {"this_calculation": ["Our DFT code, LDA relaxation in a fixed cell for the elastic constants, 2 runs (12 atoms, 245 k-points): 5 s (6 steps) and 6 s (5 steps) on 16 vCPUs (AMD EPYC).", "Our DFT code, LDA relaxation in a fixed cell for the elastic constants, 3 runs (12 atoms, 245 k-points): from 4 s (1 step) to 7 s (3 steps) on 4 vCPUs (AMD EPYC), summing to 18 s.", "Together these used 4.1 vCPU-minutes."]}}